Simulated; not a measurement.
{"step": "CCHCHCHC* → CHCHCHC* + C*", "face": "hexagonal MoSi₂(10-11)", "about": "Part of a network of reactions for the thermal atomic layer deposition of MoSi2 on itself. The slab was cut from the crystal at rev-vdW-DF2's lattice (a = 4.612, c = 6.600 Å), and is 6.8 Å thick, with its lowest 45% of atoms held and Si outermost. In rev-vdW-DF2 it had the lowest surface energy, by only 0.7%, of 24 endings of 6 low-index faces that aren't polar, each in its smallest cell, at chemical potentials midway between those of the film's equilibria with its two neighbouring solids. In rev-vdW-DF2's tests of this slab with Cl, CO and an adatom, a finer k-mesh than the energies' moved an energy of adsorption by up to 0.02 eV (1.5%), a wider cell (where the site was the same) by 0.02 eV (1.3%), and more held layers by 0.03 eV (2.0%), where the percentages are of those energies' mean size. The solid MoSi2 of a cycle's reactions is the usual form, against which this one's static energy is +0.028 eV an atom in rev-vdW-DF2. The film is taken to be this form of the crystal, though it may grow in another, or be amorphous.", "method": "Plane-wave PAW DFT in our DFT code. rev-vdW-DF2 made the structures and vibrations, from starts that learned potentials proposed, and r²SCAN+rVV10, optB88-vdW and RPBE are single points on those structures. optB88-vdW is close kin to rev-vdW-DF2, so their agreement shows little, and RPBE has no dispersion, so it binds large fragments too weakly. A star marks what is adsorbed. Each fragment is alone in its cell on a clean face, where a film that grows is crowded and rough. Energies are electronic, with no zero-point energy unless they say so. The slab is Mo18Si42, with its lowest 27 atoms held, in a cell of 1.07 nm² by 25 Å, with a dipole correction. Its k-mesh is 2×2 shifted for structures and 3×3 for energies, which are extrapolated from a Gaussian smearing of 0.2 eV. Each energy had a search for lower electronic states. rev-vdW-DF2's also tested for a magnet, and the other methods have spin only where it found one. Wavenumbers are with the slab held still, so by the reduced mass the stretch of a bond to one of its atoms is too low, by up to about half where that atom is much the lighter. Reactants and products are each at their lowest found, and apart, from runs that aren't among those timed here. Atoms count as bonded within 1.22 times the sum of their covalent radii plus 0.1 Å, and hollows of different stacking aren't told apart.", "search": "The learned potential PET-MAD began 18 scans and 40 guesses with the bonds half made, and refined the lowest, which it also tried at 24 other places. Another learned potential climbed from 32 copies of the lowest tops. DFT tried 3 of the lowest paths, and a lower one may exist. Moves between sites and conformers are taken to be faster than the step. One calculator jumped between all these structures, which is the likely cause of any warning on its trajectory's energy.", "known_errors": ["Against 15 barriers of small molecules on Ru, Rh, Ir and NiAl, derived from measurements (three are those of functionals that match molecular beams, one of them RPBE), the mean absolute error was 0.41 eV (46% of the mean size) in rev-vdW-DF2, 0.50 (55%) in r²SCAN+rVV10, 0.35 (39%) in optB88-vdW and 0.16 (18%) in RPBE. On average rev-vdW-DF2 put the 7 from the gas 0.56 eV (77%) too low, the 5 splittings on the surface 0.29 eV (31%) too low and the 3 recombinations 0.28 eV (22%) too high. In rev-vdW-DF2, 29 differences between them of over 0.2 eV (0.87 on average) were 58% off, and 86% had the right sign. So rev-vdW-DF2 missed our pass mark (0.2 eV and 25%, with differences under 50% off and 85% right in sign). RPBE met it. Trends between faces are barely tested. No measured case had a halogen, a precursor or a large ligand, or was on Mo or a silicide.", "A random 162 steps were searched again on PET-MAD alone, about three times as hard and from another seed. In rev-vdW-DF2 its top was over 0.1 eV lower (about 14% of a typical barrier) in 24, and that much higher in 11. Only 10 of the lower ones were converged saddles that lead to the products, and those were at most 0.5 eV lower.", "As a test of the program alone, VASP made r²SCAN+rVV10 single points on the same structures for 1099 steps of smaller fragments without spin. Its barriers differed from our DFT code's by a mean 0.004 eV (0.6% of their mean size), and by at most 0.03."], "outcome": "The top is a saddle that was converged on DFT's forces, with a negative curvature along its mode. DFT relaxations from its two sides gave the structures before and after it. Those could stop at 0.05 eV/Å, so either may be a shelf and no true minimum.", "top_above_the_reactants_eV": {"rev-vdW-DF2": 1.64, "r²SCAN+rVV10": 1.72, "optB88-vdW": 1.68, "RPBE": 2.1, "range": "0.46 eV, 26% of their mean size (0.08 eV without RPBE)"}, "reaction_energy_eV": {"rev-vdW-DF2": 0.16, "r²SCAN+rVV10": 0.02, "optB88-vdW": 0.35, "RPBE": 0.46, "range": "0.44 eV, 178% of their mean size (0.33 eV without RPBE)", "signs": "too near zero to tell"}, "rates": {"about": "By transition-state theory, at kT/h over the highest in free energy of the top and the two sides, with no tunnelling, diffusion or count of equivalent paths. Where two fragments meet, a constant is per site, and is to be multiplied by both coverages. The adsorbate's atoms vibrate harmonically on a rigid slab, with imaginary modes and those under 50 cm⁻¹ raised to that, which understates the entropy of what is loosely bound.", "°C": [200, 300, 400], "forward": {"rev-vdW-DF2_zero_point_change_to_the_top_eV": -0.11, "rev-vdW-DF2_prefactor_over_the_top_at_300_°C_per_s": "1.7e+12", "log10_rate_constant_per_s": {"rev-vdW-DF2": [-4.1, -1.2, 0.8], "r²SCAN+rVV10": [-5.0, -2.0, 0.2], "optB88-vdW": [-4.6, -1.6, 0.5], "RPBE": [-9.0, -5.3, -2.6], "range": [4.9, 4.1, 3.4], "range_without_RPBE": [0.9, 0.8, 0.6]}}, "backward": {"rev-vdW-DF2_zero_point_change_to_the_top_eV": -0.05, "rev-vdW-DF2_prefactor_over_the_top_at_300_°C_per_s": "7.4e+12", "log10_rate_constant_per_s": {"rev-vdW-DF2": [-2.3, 0.4, 2.3], "r²SCAN+rVV10": [-4.7, -1.6, 0.6], "optB88-vdW": [-0.8, 1.6, 3.3], "RPBE": [-4.1, -1.1, 1.1], "range": [3.9, 3.2, 2.7], "range_without_RPBE": [3.9, 3.2, 2.7]}}}, "in_rev-vdW-DF2": {"apart": {"CCHCHCHC*": "C to 2 Si; C to 1 Mo and 2 Si", "C*": "C to 2 Mo and 3 Si", "CHCHCHC*": "C to 1 Mo and 2 Si; C to 1 Mo (×2); C to 2 Si"}, "along_the_path": {"before": {"eV_against_the_top_on_the_structures_mesh": -1.68, "parting_C1–C2_Å": 1.43, "bonded": "C to 1 Mo and 2 Si (×2); C to 1 Mo (×3)"}, "top": {"eV_against_the_top_on_the_structures_mesh": 0.0, "parting_C1–C2_Å": 2.56, "bonded": "C to 1 Mo and 2 Si (×2); C to 1 Mo and 1 Si; C to 1 Si; C to 1 Mo"}, "after": {"eV_against_the_top_on_the_structures_mesh": -0.02, "parting_C1–C2_Å": 2.7, "bonded": "C to 1 Mo and 2 Si (×2); C to 1 Mo and 1 Si; C to 1 Si; C to 1 Mo"}}, "at_the_top": {"bonds_to_the_slab_Å": {"C1–Si(s)": [1.85, 1.88], "C1–Mo(s)": [2.0], "C2–Si(s)": [1.89], "C2–Mo(s)": [2.4], "C4–Si(s)": [2.1], "C6–Mo(s)": [2.38], "C8–Si(s)": [1.87, 1.93], "C8–Mo(s)": [2.24]}, "own_bonds_Å": {"C2–H3": 1.1, "C2–C4": 1.52, "C4–H5": 1.11, "C4–C6": 1.49, "C6–H7": 1.1, "C6–C8": 1.41}, "bader_charge_e": -4.42, "bader_charges_e": {"C1": -1.71, "C2": -0.84, "H3": 0.04, "C4": -0.42, "H5": 0.05, "C6": -0.12, "H7": 0.04, "C8": -1.47}, "work_function_eV": {"clean": 5.07, "with_it": 4.45}, "d_band_centre_of_the_bonded_atoms_when_clean_eV": -0.19, "largest_move_of_a_slab_atom_Å": 0.92, "wavenumbers_cm-1": "230 276 295 343 408 420 486 498 542 606 686 723 788 827 845 927 1050 1128 1215 1257 1372 2858 2994 2995", "structure_Å": "C1 0.00 0.00 -0.09; C2 -2.43 -0.50 0.54; H3 -1.80 -0.94 1.32; C4 -3.18 0.73 1.03; H5 -3.65 0.50 2.01; C6 -2.69 2.13 1.07; H7 -3.37 2.79 1.63; C8 -1.51 2.71 0.57; Mo(s) -1.27 -0.47 -1.56; Si(s) -0.11 1.86 -0.34; Si(s) 1.59 -0.67 0.57; Si(s) -3.43 -1.74 -0.49; Si(s) -5.06 0.75 0.06; Mo(s) -2.68 2.31 -1.29; Si(s) -1.43 4.59 0.13"}}, "doubts": ["Some of these results are doubtful; see the notes after them."], "notes_on_the_results": {"doubts": ["On a rigid slab the saddle has no imaginary mode, so its lowest one is left out of the rates.", "The top moves an atom of the slab by 0.92 Å, so it doesn't simply lie on the face as that was cut."]}, "run_times": ["a search for a fragment's poses with the learned potential PET-MAD (68 atoms): 599 s on 16 vCPUs (Intel Xeon).", "a search for a step's saddles with the learned potential PET-MAD (68 atoms): 1,540 s on 16 vCPUs (Intel Xeon).", "rev-vdW-DF2 search for a saddle and its ends in our DFT code, with the learned potential PET-MAD choosing the steps, 2 runs (68 atoms): 187 to 3,155 s each on 16 vCPUs (AMD EPYC, Intel Xeon).", "rev-vdW-DF2 relaxation of a slab in our DFT code (60 atoms): 35 s on 16 vCPUs (Intel Xeon).", "rev-vdW-DF2 single point on a slab in our DFT code, with a search for lower electronic states, 3 runs (60 to 68 atoms): 21 to 316 s each on 16 vCPUs (AMD EPYC, Intel Xeon).", "r²SCAN+rVV10 single point on a slab in our DFT code, with a search for lower electronic states, 2 runs (60 to 68 atoms): 94 to 294 s each on 16 vCPUs (Intel Xeon).", "optB88-vdW single point on a slab in our DFT code, with a search for lower electronic states, 2 runs (60 to 68 atoms): 29 to 38 s each on 16 vCPUs (AMD EPYC, Intel Xeon).", "RPBE single point on a slab in our DFT code, with a search for lower electronic states, 2 runs (60 to 68 atoms): 23 to 33 s each on 16 vCPUs (AMD EPYC, Intel Xeon).", "searches for saddles and their ends with a learned potential, and not DFT (68 atoms): 23 s on one shared H100.", "rev-vdW-DF2 force constants of an adsorbate by finite differences in our DFT code, 2 runs (68 atoms): 160 to 507 s each on 16 vCPUs (AMD EPYC, Intel Xeon)."]}